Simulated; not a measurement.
{"formula": "Sc2FeGeC", "space_group": "P4/mmm", "property": "band gap", "method": {"name": "HSE06, without phonons or spin–orbit coupling", "program": "dft", "known_error": "In our tests HSE06 closed several narrow gaps, of up to 0.3 eV, and an optical one of 0.75 eV. A zero can also be false where the real crystal has a lower symmetry."}, "notes": ["The remaining notes are on the crystal's structure and ground state.", "r²SCAN puts the magnetic metals Cr, Fe and Co too low in energy beside many of their compounds, so one that has been made can seem unstable, most of all where that element is among its competing phases.", "r²SCAN can give a metal moments that are too large, or that the real one lacks, and can choose the wrong order."], "values": {"band_gap_eV": 0.0}, "structure": {"cell": {"a": 4.517, "c": 3.787}, "sites": [["Sc", "2e", 0, 0.5, 0.5], ["Fe", "1a", 0, 0, 0], ["Ge", "1c", 0.5, 0.5, 0], ["C", "1b", 0, 0, 0.5]], "relaxed_in": "r²SCAN", "starting_structure": "a calculated one from the Alexandria database"}, "ground_state": {"method": "r²SCAN", "program": "dft", "energy_above_hull_meV_per_atom": 28, "band_gap_eV": 0.0, "magnetic_order": "antiferromagnetic"}, "run_times": {"this_property": ["HSE06 single point with band energies (10 atoms, 90 k-points, bands at 11 k-points, spin-polarised): 47 s on 16 vCPUs (AMD EPYC).", "HSE06 single point (10 atoms, 90 k-points, spin-polarised): 30 s on 16 vCPUs (AMD EPYC).", "Together these used 21 vCPU-minutes."]}}